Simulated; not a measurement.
{"formula": "Mg2VN3", "space_group": "Cmc2_1", "property": "point defect", "of": {"defect": "Si on V's site"}, "method": {"name": "HSE06 supercell at one k-point, with the atoms held where r²SCAN left them after a search in PBEsol, and corrected for its size", "program": "VASP 6.6.1, with our DFT code for the band gap and the permittivities, and pydefect 0.10.1 for the correction", "known_error": "Only two deep acceptors' levels were checked, which were 0.06 and 0.13 eV deeper than measured; it binds localised holes less deeply than our study in r²SCAN, by up to 2 eV in the widest gaps."}, "notes": ["Charges from +1 to −1 were calculated, in a supercell of 72 atoms whose images lie 9.8 Å apart. There, at one mean-value k-point, away from Γ, VASP relaxed nine defect structures with PBEsol, and then, with r²SCAN, the best at each charge that the defect held. A relaxation stops, often at its first step in the second functional, once it is predicted to gain under 4 meV more in the first or 8 meV in the second, and that gain is counted. One that runs out of steps may have up to 50 meV left. The size correction (after Kumagai and Oba) uses a static permittivity of 10.4 to 14.4 by axis.", "Each charge's spin was chosen at a k-point that splits degenerate levels, and in PBEsol unless another came close there, so a higher one may be the true one. Only the nearest neighbours are listed, so longer bonds may be left out.", "The remaining notes are on the crystal's structure and ground state.", "The gap in r²SCAN is typically 20 to 30% too narrow, by our tests."], "caution": "Some of these results are doubtful; see the notes after them.", "structure": {"cell": {"a": 9.849, "b": 5.788, "c": 5.05}, "sites": [["Mg", "8b", 0.1648, 0.1661, 0], ["V", "4a", 0, 0.3361, 0.4943], ["N", "4a", 0, 0.3641, 0.1296], ["N", "8b", 0.1484, 0.1839, 0.5824]], "relaxed_in": "r²SCAN", "starting_structure": "a calculated one from the Materials Project"}, "values": {"host_band_gap_eV": 3.06, "stable_charges": null, "transition_levels": [{"charges": "+1/0", "above_valence_band_eV": null, "below_conduction_band_eV": null}, {"charges": "0/-1", "above_valence_band_eV": 0.67, "below_conduction_band_eV": 2.39}]}, "ground_state": {"method": "r²SCAN", "program": "our DFT code", "energy_above_hull_meV_per_atom": 0, "magnetic_order": "none"}, "notes_on_the_results": {"notes": ["VASP then ran HSE06 on four of the defect's structures and on the perfect cell, with the atoms held. Those are the states that were stable in r²SCAN or might become so, and the hybrid hasn't tested any other charge. The valence-band top is the perfect cell's highest level, moved by r²SCAN's step from its k-point to the true top, and the gap of 3.1 eV is HSE06's by our DFT code.", "A carrier is widely spread in the hybrid. In so small a cell its exchange with itself and the size correction then make its level too deep, so that isn't settled.", "As the Fermi level rises through the gap, the defect's charge seems to go from +1 to 0, then −1. (+1/0) isn't settled, and came out 0.02 eV above the valence-band top and 3.04 eV below the conduction-band bottom. (0/−1) lies 0.67 eV above the valence-band top and 2.39 eV below the conduction-band bottom.", "Counting from the valence-band top, the study from r²SCAN's energies, in the same gap, has (0/−1) at 0.87 eV. That study's energy at a charge of 0 isn't plain r²SCAN's, whose self-interaction tends to spread a carrier. The trapped hole's energy is taken from its orbital, as calculated in the same structure without that carrier.", "At a charge of −1, it has 4 N at 1.73 to 1.81 Å, where V had 4 N at 1.76 to 1.86 Å. At a charge of 0, with one unpaired electron and 74% of the atoms' spin on two N, it has 4 N at 1.72 to 1.76 Å, where V had 4 N at 1.76 to 1.86 Å. At a charge of +1, with two unpaired electrons, it has 4 N at 1.72 to 1.77 Å, where V had 4 N at 1.76 to 1.86 Å.", "At a charge of +1 a carrier has a wide orbital, which in so small a cell gains up to 0.15 eV too much by exchange with itself, so it may be bound that much less. With self-interaction taken out, the study in r²SCAN traps a hole 0.87 eV from the valence-band top, at a charge of 0. Methods can differ by half an eV or more on such a carrier, even on one structure.", "No starting structure put a second hole into the first one's distortion, so a state with two may lie lower than any here, which would deepen its level or add one.", "HSE06 often makes so wide a gap too narrow, by a few tenths of an eV or, in the widest, by over 2 eV, so levels may lie further from one edge or both than is given, and one just inside the true gap may be missed."]}, "run_times": {"this_property": ["Our DFT code, r²SCAN single point (12 atoms, 72 k-points): 5 s on 4 vCPUs (Intel Xeon 6975P-C).", "Our DFT code, HSE06 single point with band energies (12 atoms, 64 k-points, bands at 4 k-points): 47 s on 16 vCPUs (Intel Xeon).", "Our DFT code, r²SCAN single point with band energies (12 atoms, 126 k-points, bands at 4 k-points): 15 s on 4 vCPUs (Intel Xeon).", "Our DFT code, r²SCAN DFPT Γ-point phonons, permittivity and Born charges with their ground state (12 atoms, 96 k-points, further k-points of its own for the field's response): 87 s on 4 vCPUs (Intel Xeon Platinum 8175M).", "pydefect, finite-size charge corrections, 18 runs: 2 to 3 s each on 4 vCPUs (AMD EPYC), summing to 41 s.", "Its runs, timed or not, include those on the perfect crystal, and the semilocal search for the defect's structures."]}}